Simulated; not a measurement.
{"material": "amorphous SiO₂/largely crystalline HfO₂ with an oxide layer of 75% Ta and 25% Dy", "family": "dipole layers between amorphous silica and largely crystalline hafnia", "design": {"dopant": "Dy", "codopant": "Ta", "share": 75}, "added_cations_1e14_per_cm2": {"Dy": 1.81, "Ta": 5.44}, "method": "Learned potentials made this structure. NEP89 quenched the two films, and PET-MAD relaxed them, and then, with every mass set to 25 u, melted the middle of the stack at 5000 K, held it at 3200 K for 4.5 ps, cooled it to 1400 K in 9 ps and then to 100 K, and relaxed it. r²SCAN in our DFT code at 500 eV (PAW, Γ point, dipole correction) then relaxed it for up to 12 steps, towards 0.12 eV/Å. Atoms tagged 0 stayed where the potentials put them, and those tagged 2 moved as one body. The undoped stacks' and crystalline oxides' values were calculated beforehand in our DFT code, with the same PAW files. A threshold shift is the vacuum step of a blank, which is the same stack with a layer of HfO₂, less this stack's. The learned potential is poor for open 4f shells, so it melted Y in place of Dy, and only the DFT relaxation tells the two apart. There Dy is trivalent, with its 4f electrons held in the core, so their levels are left out of the gap.", "check_against_measurements": "This method missed its check: for six elements, differences between mean shifts were 0.32 V off, where 0.25 was allowed and predicting no change gives 0.44. That supports a large change's direction, and not its size. The other quantities are unchecked. Measured with Dy alone, in other stacks: about −0.25 V from a 1 nm cap, of which an unknown share reached the interface (Van Elshocht et al., Journal of Vacuum Science and Technology B 27, 209, 2009).", "limits": "There is no silicon channel, gate metal or fixed charge, and the layer was put at the interface by hand. The potentials have no explicit long-range electrostatics. PET-MAD's energies favour large dipoles more than r²SCAN's do, so it probably exaggerates differences between layers. The slab's free faces can set its gap. The melt's height is fixed by an assumed volume for each oxide, which the added thickness mostly repeats.", "note": "This is one small glass. Its step scatters from glass to glass by 0.6 to 1.2 V, depending on the layer, so only the mean of many is a prediction. A state's shares are as our DFT code divides it among the atoms, and another division would give other shares.", "caution": "Some of these results are doubtful; see the notes after them.", "zero_of_the_shifts": "The blank only adds HfO₂ to HfO₂, which should shift nothing, yet its vacuum step lies 0.26 ± 0.05 V from that of the stack with no layer, for an unknown cause. So the zero of these shifts is unsure by about that much, and those from the blank were mostly more negative than the measured ones. This layer's mean shift is negative from the blank and positive from the stack with no layer, so the calculation doesn't show which way it moves a threshold.", "threshold_shift_of_all_cells_V": {"mean": -0.129, "standard_error": 0.079, "cells": 127, "mean_from_the_stack_with_no_layer": 0.136}, "r2SCAN": {"vacuum_step_hafnia_less_silica_eV": -0.6, "slab_gap_eV": 4.034, "highest_filled_state_shares": {"O": 0.95, "Si": 0.0, "Hf": 0.05, "Dy": 0.0, "Ta": 0.0}, "lowest_empty_state_shares": {"O": 0.36, "Si": 0.01, "Hf": 0.05, "Dy": 0.02, "Ta": 0.56}, "threshold_shift_V": -1.027, "largest_force_left_eV_per_angstrom": 0.346, "dopants": {"Dy": {"effective_coordination_number": 5.67, "oxygen_bond_angstrom": 2.253, "share_of_its_oxygens_on_Si": 0.27, "share_of_its_oxygens_on_Hf": 0.73}, "Ta": {"effective_coordination_number": 4.98, "oxygen_bond_angstrom": 1.936, "share_of_its_oxygens_on_Si": 0.27, "share_of_its_oxygens_on_Hf": 0.5}}, "Si_O_Si_bridges": 43, "oxygens_on_one_Si": 10, "O_O_bonds": 0}, "structure_from_the_learned_potentials": {"cell_angstrom": [10.5, 10.5, 30.0], "elements": "O O O Si O Si Si Si O O O O O O Si O Si Si O O O O O O Si O Si O O Si Si Si O Si O O O Si Si O O O O O O O O Si O O O Si O Si O O O O O O Si O Si O Si O Si O Si O Si O O O O O O O Hf O O O O O O Hf Hf Hf O Hf O Hf O O Hf O O O O O O O O O O Hf O O Hf O O O O Hf O Hf Hf O O O O Hf O Hf O O Hf O O O Hf Hf O O Hf Hf Hf Hf O Hf Hf O O Hf O O Dy O O O O O O Ta Ta Ta O O O Ta O O Ta Ta O O Dy O O O", "tags": "10100011111111100111100011000101010111110011101110101110000000100111000011211211212212221111122212121121122211221111222221211221111121222221222111111111111111111111111111", "positions_angstrom": [[3.627, 8.475, 10.409], [4.009, 0.845, 6.019], [10.151, 2.732, 10.751], [4.506, 9.771, 6.134], [3.148, 3.468, 6.486], [2.521, 4.906, 7.083], [3.84, 4.67, 9.842], [9.053, 2.966, 9.551], [4.664, 9.735, 12.395], [1.232, 7.788, 15.762], [7.702, 3.153, 10.381], [9.774, 8.568, 12.681], [10.037, 0.976, 12.955], [7.964, 6.799, 12.264], [6.043, 9.79, 13.231], [4.399, 2.02, 8.379], [7.486, 9.611, 6.326], [4.065, 2.009, 9.991], [9.812, 3.547, 13.387], [3.115, 3.304, 10.291], [5.886, 8.826, 14.527], [7.993, 0.663, 6.184], [10.472, 0.589, 6.569], [8.596, 8.468, 5.911], [4.312, 9.87, 10.852], [5.58, 7.14, 11.702], [9.773, 7.464, 6.467], [3.448, 8.718, 5.423], [9.188, 4.302, 8.596], [10.46, 2.44, 12.349], [3.411, 1.947, 7.082], [6.512, 6.132, 12.552], [0.634, 7.739, 5.578], [6.268, 3.598, 10.858], [2.069, 1.305, 7.74], [9.978, 5.969, 14.897], [2.099, 5.608, 15.192], [8.423, 8.33, 11.845], [0.978, 6.634, 14.621], [5.462, 4.486, 9.759], [2.666, 6.396, 6.375], [0.243, 10.16, 8.964], [8.795, 8.571, 10.256], [5.37, 2.243, 10.959], [6.395, 4.559, 12.172], [9.349, 5.873, 6.394], [5.716, 9.926, 10.006], [0.79, 8.293, 12.182], [0.771, 8.065, 10.564], [8.902, 1.745, 8.462], [3.385, 0.627, 10.461], [9.834, 4.478, 7.108], [3.612, 5.976, 10.735], [5.909, 7.416, 15.282], [1.274, 7.02, 13.074], [1.863, 9.152, 7.263], [10.144, 7.732, 8.044], [6.03, 9.548, 5.553], [9.42, 3.087, 6.303], [0.948, 4.583, 7.257], [9.185, 1.55, 6.862], [3.348, 5.159, 8.44], [4.629, 7.201, 10.405], [7.209, 9.273, 7.888], [2.166, 7.961, 6.149], [6.045, 0.769, 13.827], [10.228, 8.644, 9.423], [5.945, 6.199, 14.105], [1.078, 0.036, 7.624], [4.611, 9.432, 7.732], [5.838, 8.989, 8.686], [5.655, 7.423, 9.075], [10.451, 4.849, 17.048], [3.147, 0.65, 14.444], [1.744, 4.409, 24.525], [6.349, 2.259, 18.722], [8.387, 7.849, 20.312], [4.183, 0.9, 24.575], [9.998, 4.452, 19.261], [1.614, 8.293, 18.284], [1.779, 2.662, 22.568], [8.477, 4.425, 20.678], [1.743, 0.909, 24.521], [6.996, 7.904, 24.526], [5.936, 7.947, 20.974], [5.621, 4.403, 23.052], [0.373, 4.406, 23.049], [8.289, 6.152, 24.149], [0.654, 4.346, 20.972], [7.278, 2.673, 20.48], [4.372, 3.04, 14.713], [2.034, 6.416, 20.546], [5.889, 4.263, 20.7], [4.186, 4.402, 24.576], [5.62, 0.901, 23.052], [9.434, 0.905, 24.577], [8.038, 4.514, 15.921], [1.781, 9.654, 22.567], [3.298, 8.026, 20.775], [9.437, 4.404, 24.575], [3.626, 9.687, 18.913], [0.766, 7.997, 20.957], [9.752, 2.657, 22.759], [0.666, 0.001, 15.438], [8.39, 5.627, 18.481], [8.287, 9.652, 24.151], [9.757, 9.657, 22.762], [4.504, 2.652, 22.762], [7.424, 9.537, 20.483], [3.683, 2.687, 19.018], [7.031, 6.154, 22.566], [9.755, 6.154, 22.756], [7.321, 9.388, 12.346], [4.532, 4.659, 18.899], [5.855, 6.297, 19.026], [1.818, 6.368, 17.339], [8.286, 2.654, 24.152], [4.506, 9.651, 22.759], [7.032, 9.648, 22.568], [6.996, 4.406, 24.522], [1.745, 7.903, 24.519], [4.712, 0.864, 19.189], [1.782, 6.151, 22.563], [2.009, 9.622, 20.248], [3.18, 4.609, 20.546], [4.506, 6.152, 22.759], [0.37, 0.908, 23.052], [5.886, 1.0, 20.92], [1.093, 2.814, 15.447], [6.12, 9.628, 18.983], [4.736, 8.034, 19.332], [2.236, 2.814, 20.543], [9.437, 7.902, 24.572], [3.107, 0.906, 20.627], [0.373, 7.903, 23.047], [5.624, 7.901, 23.052], [3.037, 6.151, 24.148], [3.036, 2.653, 24.15], [4.186, 7.901, 24.576], [7.332, 6.164, 20.389], [3.037, 9.65, 24.15], [7.029, 2.652, 22.569], [6.993, 0.903, 24.522], [0.412, 9.333, 17.087], [4.633, 7.078, 16.171], [9.317, 10.2, 18.238], [4.227, 4.999, 15.506], [1.65, 9.59, 12.639], [9.66, 7.746, 17.181], [5.732, 4.22, 17.169], [3.007, 4.536, 17.33], [1.196, 0.4, 18.324], [7.281, 7.237, 16.099], [7.297, 2.999, 17.089], [9.989, 1.13, 19.197], [8.767, 6.235, 16.695], [6.528, 1.733, 16.104], [4.143, 1.104, 16.98], [0.802, 5.965, 19.021], [9.981, 3.711, 15.318], [0.528, 0.77, 20.808], [3.386, 6.476, 18.762], [4.772, 1.351, 15.152], [1.321, 0.579, 13.764], [8.782, 2.73, 18.745], [1.559, 2.242, 12.702], [2.245, 2.27, 17.195], [9.07, 2.362, 16.22], [8.476, 0.862, 20.48], [0.829, 2.792, 18.964]]}, "structure_after_r2SCAN": {"cell_angstrom": [10.5, 10.5, 30.0], "elements": "O O O Si O Si Si Si O O O O O O Si O Si Si O O O O O O Si O Si O O Si Si Si O Si O O O Si Si O O O O O O O O Si O O O Si O Si O O O O O O Si O Si O Si O Si O Si O Si O O O O O O O Hf O O O O O O Hf Hf Hf O Hf O Hf O O Hf O O O O O O O O O O Hf O O Hf O O O O Hf O Hf Hf O O O O Hf O Hf O O Hf O O O Hf Hf O O Hf Hf Hf Hf O Hf Hf O O Hf O O Dy O O O O O O Ta Ta Ta O O O Ta O O Ta Ta O O Dy O O O", "tags": "10100011111111100111100011000101010111110011101110101110000000100111000011211211212212221111122212121121122211221111222221211221111121222221222111111111111111111111111111", "positions_angstrom": [[3.716, 8.49, 10.516], [4.009, 0.845, 6.019], [10.321, 2.803, 10.608], [4.506, 9.771, 6.134], [3.148, 3.468, 6.486], [2.521, 4.906, 7.083], [3.927, 4.689, 9.82], [9.11, 2.969, 9.537], [4.9, 9.726, 12.418], [1.827, 8.145, 15.527], [7.805, 3.151, 10.44], [10.062, 8.58, 12.591], [10.302, 1.234, 12.893], [8.214, 6.789, 12.191], [6.328, 9.894, 13.151], [4.399, 2.02, 8.379], [7.486, 9.611, 6.326], [4.134, 2.032, 10.004], [10.23, 3.865, 13.156], [3.199, 3.333, 10.276], [6.231, 9.088, 14.557], [7.993, 0.663, 6.184], [10.472, 0.589, 6.569], [8.596, 8.468, 5.911], [4.422, 9.889, 10.91], [5.76, 7.162, 11.658], [9.773, 7.464, 6.467], [3.448, 8.718, 5.423], [9.188, 4.302, 8.596], [10.741, 2.642, 12.194], [3.411, 1.947, 7.082], [6.742, 6.201, 12.483], [0.634, 7.739, 5.578], [6.361, 3.632, 10.856], [2.069, 1.305, 7.74], [10.561, 6.284, 14.7], [2.717, 5.944, 14.991], [8.676, 8.32, 11.819], [1.556, 6.931, 14.454], [5.553, 4.497, 9.73], [2.666, 6.396, 6.375], [0.243, 10.16, 8.964], [8.919, 8.545, 10.227], [5.451, 2.286, 10.954], [6.518, 4.627, 12.158], [9.349, 5.873, 6.394], [5.777, 9.941, 9.991], [1.078, 8.426, 12.02], [0.952, 8.094, 10.43], [8.902, 1.745, 8.462], [3.496, 0.649, 10.526], [9.834, 4.478, 7.108], [3.726, 5.973, 10.75], [6.272, 7.645, 15.24], [1.776, 7.253, 12.883], [1.863, 9.152, 7.263], [10.144, 7.732, 8.044], [6.03, 9.548, 5.553], [9.42, 3.087, 6.303], [0.948, 4.583, 7.257], [9.185, 1.55, 6.862], [3.348, 5.159, 8.44], [4.712, 7.214, 10.444], [7.209, 9.273, 7.888], [2.166, 7.961, 6.149], [6.395, 0.937, 13.526], [10.312, 8.636, 9.388], [6.278, 6.437, 14.049], [1.078, 0.036, 7.624], [4.611, 9.432, 7.732], [5.838, 8.989, 8.686], [5.655, 7.423, 9.075], [10.81, 5.033, 16.777], [3.482, 0.84, 14.195], [2.563, 4.928, 24.213], [7.133, 2.635, 18.352], [9.218, 8.294, 20.036], [5.002, 1.419, 24.263], [10.75, 4.937, 18.927], [2.324, 8.788, 17.982], [2.598, 3.182, 22.256], [9.26, 4.913, 20.398], [2.562, 1.428, 24.21], [7.814, 8.423, 24.214], [6.784, 8.464, 20.68], [6.439, 4.922, 22.74], [1.191, 4.925, 22.738], [9.108, 6.671, 23.838], [1.462, 4.97, 20.637], [8.06, 3.163, 20.165], [4.609, 3.267, 14.264], [2.726, 6.851, 20.186], [6.67, 4.73, 20.348], [5.004, 4.921, 24.264], [6.439, 1.42, 22.741], [10.252, 1.424, 24.266], [8.549, 4.87, 15.567], [2.6, 10.173, 22.256], [4.056, 8.504, 20.52], [10.255, 4.923, 24.263], [4.376, 10.137, 18.621], [1.529, 8.476, 20.62], [10.571, 3.176, 22.448], [0.978, 0.252, 15.225], [9.135, 6.148, 18.234], [9.106, 10.171, 23.839], [10.576, 10.176, 22.45], [5.323, 3.171, 22.45], [8.311, 10.017, 20.113], [4.476, 3.159, 18.739], [7.849, 6.674, 22.254], [10.574, 6.674, 22.444], [7.571, 9.368, 12.304], [5.293, 5.157, 18.655], [6.626, 6.795, 18.745], [2.9, 6.996, 16.982], [9.105, 3.173, 23.84], [5.324, 10.17, 22.448], [7.85, 10.168, 22.257], [7.814, 4.925, 24.21], [2.564, 8.422, 24.207], [5.459, 1.324, 18.932], [2.6, 6.67, 22.251], [2.798, 10.058, 19.986], [3.974, 5.099, 20.281], [5.324, 6.671, 22.447], [1.188, 1.427, 22.74], [6.637, 1.544, 20.607], [1.586, 3.077, 15.219], [6.897, 10.127, 18.703], [5.534, 8.528, 19.124], [3.042, 3.312, 20.255], [10.256, 8.421, 24.26], [3.865, 1.38, 20.316], [1.191, 8.422, 22.735], [6.442, 8.42, 22.74], [3.855, 6.67, 23.836], [3.854, 3.173, 23.839], [5.004, 8.42, 24.264], [8.123, 6.656, 20.104], [3.856, 10.17, 23.838], [7.848, 3.172, 22.258], [7.811, 1.422, 24.21], [0.911, 9.683, 16.909], [4.915, 7.344, 16.05], [9.948, 10.537, 18.291], [4.782, 5.116, 15.242], [1.853, 9.801, 12.391], [10.038, 8.248, 16.691], [6.318, 4.649, 16.872], [3.693, 4.97, 17.123], [1.766, 0.899, 17.933], [7.63, 7.391, 16.029], [7.812, 3.343, 16.663], [10.724, 1.598, 19.02], [9.34, 6.582, 16.402], [6.906, 2.292, 15.557], [4.674, 1.519, 16.655], [1.658, 6.354, 18.492], [10.48, 3.989, 15.092], [1.335, 1.285, 20.546], [4.187, 6.979, 18.585], [5.113, 1.625, 14.796], [1.636, 0.788, 13.556], [9.583, 3.159, 18.546], [1.847, 2.411, 12.453], [2.85, 2.737, 16.977], [9.523, 2.617, 15.928], [9.251, 1.391, 20.346], [1.601, 3.264, 18.758]]}, "notes_on_the_results": {"known_limit": "Where our DFT code holds a lanthanide's 4f shell in the core, it uses pslibrary's PAW files with an added f projector. That projector was set by agreement with VASP, so a repeat in VASP isn't wholly independent. "}, "run_times": ["melt and quench of 2 cells with the learned potential PET-MAD, 64 runs (170 atoms): 2,599 to 6,915 s each on 4 vCPUs (AMD EPYC, Intel Xeon).", "r²SCAN relaxation in our DFT code, 128 runs (170 atoms): 125 to 1,267 s each on 16 vCPUs (AMD EPYC, Intel Xeon).", "HSE06 single point in our DFT code, 4 runs (170 atoms): 543 to 1,200 s each on 16 vCPUs (AMD EPYC, Intel Xeon)."]}